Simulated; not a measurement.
{"what": "Decomposition of CF3C(O)CCOH in the gas", "formula": "C4HO2F3", "about": "The first step by which one uncharged molecule falls into two, in the gas, which competes with atomic layer deposition. Routes of several steps, chains of radicals, reactions between molecules and those on surfaces weren't searched, and any of them can be far faster. The molecule is a precursor, a co-reactant or a possible by-product of a cycle that deposits a conductor, and may never have been made. Formulas show which atoms are joined, and no multiple bonds.", "method": {"program": "The DFT code, in Gaussian basis sets, with all electrons and scalar relativity (X2C), but for the values that are marked as in plane waves.", "search": "The learned potential OrbMol-v2 searched each species' shapes, conformers and spins. It also ranked the breaking of every bond outside a ring, and the usual eliminations, in which an atom or group moves through a ring of up to six to another that then leaves. It sought the saddles of up to six with low products. DFT followed the loss of each ligand from a metal, and what the potential found likeliest of the rest. Retro-ene steps, those that break two bonds of a ring, and most within one alkyl group weren't searched.", "structures": "The lowest few forms of each low spin, and the saddles, were relaxed in PBE0-D3(BJ), which also gave the harmonic vibrations. That used x2c-TZVPPall on C and H, and the energies' basis on other atoms.", "energies": "Single points on those structures, each with a search for lower electronic states, in x2c-TZVPPall (quadruple zeta from K on) with added diffuse functions, and with no counterpoise correction. Open shells are unrestricted, and so is a singlet where that lowers it. Each species has the spin that is lowest in ωB97M-V, which is the main method, and a saddle has the molecule's. ωB97M(2) is a double hybrid, which can fail badly for a partly filled d shell.", "CCSD(T)": "On restricted Hartree–Fock orbitals, in x2c-TZVPPall, plus MP2's change on going to x2c-QZVPPall with added diffuse functions. Hf to Hg instead have cc-pwCVTZ-PP and cc-pwCVQZ-PP, with core potentials. The valence is correlated, with any shells just under it. It isn't extrapolated to a complete basis.", "plane_waves": "Four functionals that are used on metals' surfaces are shown for comparison, and enter no rate. They are PAW single points on the same structures and spins, with 10 Å or more between periodic images, and cutoffs centred on 510 or 570 eV. RPBE has no dispersion, and optB88-vdW is close kin to rev-vdW-DF2, so their agreement shows little.", "thermal_terms": "An ideal gas of rigid rotors with unscaled harmonic vibrations, in one conformer. The entropy of modes under about 100 cm⁻¹ is damped by Grimme's formula. All the methods share these terms, and the spin–orbit shift.", "charges_and_bond_orders": "Intrinsic charges come from the DFT code's own form of intrinsic atomic orbitals, and bond orders are Wiberg–Mayer indices in similar orbitals.", "rates": "A channel with a saddle has transition-state theory's rate, with no tunnelling. One without is a rough ceiling, as no path was calculated: the equilibrium constant, times the rate at which its products would rejoin at every collision of hard spheres 5 Å across. That ceiling and kT/h cap every channel. A barrier to rejoining, a change of spin or the need to line up can make the real rate lower by powers of ten. Each is then slowed to 100 Pa of N2 by Lindemann and Hinshelwood's formula, with strong collisions and harmonic states. They're forward rates alone, and an error of 10 kJ/mol changes one 8-fold at 300 °C. The shared entropies' error can be tenfold too, and isn't in the spread."}, "check_against_measurements": "On 36 measured main-group bond enthalpies (nearly all to H, halogens or alkyls, and none of them to Ga or In), ωB97M-V is off by a mean of 10 kJ/mol (3.1%), and passes the marks that were set beforehand. Those had too few cases like this molecule's fastest channel to check it. Against 5 measured rates of silanes' and aluminium alkyls' eliminations at high pressure, the rates were off by a mean factor of 18.1 in ωB97M-V, 19.8 in PBE0-D3(BJ) and 86.0 in r²SCAN-D4. As free-energy barriers, in ωB97M-V, 8 differences between them of over 0.2 eV (0.68 on average) were 29% off, and 100% had the right sign. So ωB97M-V missed our pass mark (tenfold, with differences under 50% off and 85% right in sign). No transition metal's rate was checked, nor the slowing at low pressure.", "searched": {"starts_of_the_molecule": 32, "channels_ranked_by_the_learned_potential": 7, "saddles_sought": 0, "saddles_that_it_found": 0}, "doubts": ["A molecule with a ring or a multiple bond often falls apart fastest by a shift of hydrogen, a retro-ene step or its ring's opening, which the total lacks."], "channels": [{"reaction": "CF3C(O)CCOH → OHCCCO + CF3", "how": "a covalent bond breaks", "products_less_the_molecule": {"enthalpy_at_298_K_kJ_per_mol": {"ωB97M-V": 309.6, "PBE0-D3(BJ)": 275.5, "r²SCAN-D4": 249.8, "ωB97M(2)": 311.2, "CCSD(T)": 310.8}, "agreement": "They agree on its sign, and span 61 kJ/mol, or 20% of ωB97M-V's.", "the_same_in_plane_waves": {"rev-vdW-DF2": 259.1, "r²SCAN+rVV10": 252.5, "optB88-vdW": 255.4, "RPBE": 221.1}, "PBE0-D3(BJ)_entropy_at_298_K_and_1_bar_J_per_mol_K": 182}, "ceiling_on_the_forward_rate_at_300_°C": {"log10_per_s_in_100_Pa_of_N2": {"ωB97M-V": -8.8, "PBE0-D3(BJ)": -5.7, "r²SCAN-D4": -3.5, "ωB97M(2)": -8.9, "CCSD(T)": -8.9}, "in_ωB97M-V": {"at_high_pressure": {"log10_per_s": -8.8, "Arrhenius_energy_kJ_per_mol": 308, "log10_of_the_prefactor_per_s": 19.3}, "log10_of_the_share_of_10_Pa_of_this_reactant_that_this_step_alone_would_split_at_equilibrium": -7.3}}}, {"reaction": "CF3C(O)CCOH → CF3C(O)CCO + H", "how": "a covalent bond breaks", "products_less_the_molecule": {"enthalpy_at_298_K_kJ_per_mol": {"ωB97M-V": 293.5, "PBE0-D3(BJ)": 273.7, "r²SCAN-D4": 254.5, "ωB97M(2)": 298.1, "CCSD(T)": 303.8}, "agreement": "They agree on its sign, and span 49 kJ/mol, or 17% of ωB97M-V's.", "the_same_in_plane_waves": {"rev-vdW-DF2": 268.7, "r²SCAN+rVV10": 255.6, "optB88-vdW": 263.1, "RPBE": 242.9}, "PBE0-D3(BJ)_entropy_at_298_K_and_1_bar_J_per_mol_K": 127}, "ceiling_on_the_forward_rate_at_300_°C": {"log10_per_s_in_100_Pa_of_N2": {"ωB97M-V": -9.6, "PBE0-D3(BJ)": -7.8, "r²SCAN-D4": -6.0, "ωB97M(2)": -10.0, "CCSD(T)": -10.5}, "in_ωB97M-V": {"at_high_pressure": {"log10_per_s": -9.6, "Arrhenius_energy_kJ_per_mol": 292, "log10_of_the_prefactor_per_s": 17.0}, "log10_of_the_share_of_10_Pa_of_this_reactant_that_this_step_alone_would_split_at_equilibrium": -8.1}}}], "these_channels_together": {"conditions": "10 Pa of the vapour in 100 Pa of N2. In ωB97M-V at 300 °C the fastest is CF3C(O)CCOH → OHCCCO + CF3, which has only a ceiling. It's for single molecules, with no oligomer counted.", "fastest_of_them_at_300_°C": "the same in every method", "log10_of_the_ceiling_on_the_forward_rate_per_s": {"100 °C": {"ωB97M-V": -23.6, "PBE0-D3(BJ)": -19.1, "r²SCAN-D4": -15.5, "ωB97M(2)": -24.0, "CCSD(T)": -24.0}, "200 °C": {"ωB97M-V": -14.6, "PBE0-D3(BJ)": -11.0, "r²SCAN-D4": -8.2, "ωB97M(2)": -14.8, "CCSD(T)": -14.9}, "300 °C": {"ωB97M-V": -8.7, "PBE0-D3(BJ)": -5.7, "r²SCAN-D4": -3.5, "ωB97M(2)": -8.9, "CCSD(T)": -8.9}, "400 °C": {"ωB97M-V": -4.6, "PBE0-D3(BJ)": -2.1, "r²SCAN-D4": -0.5, "ωB97M(2)": -4.7, "CCSD(T)": -4.7}}, "spread_across_methods_in_powers_of_ten": {"100 °C": 8.5, "200 °C": 6.7, "300 °C": 5.4, "400 °C": 4.2}, "°C_at_which_the_ceiling_on_the_forward_rate_reaches_0.01_per_s": {"ωB97M-V": 485, "PBE0-D3(BJ)": 405, "r²SCAN-D4": 345, "ωB97M(2)": 490, "CCSD(T)": 490}, "°C_at_which_CF3C(O)CCOH → OHCCCO + CF3_alone_would_split_1%_of_10_Pa_of_its_reactant_at_equilibrium": {"ωB97M-V": 645, "PBE0-D3(BJ)": 540, "r²SCAN-D4": 465, "ωB97M(2)": 650, "CCSD(T)": 645}}, "species": [{"species": "CF3C(O)CCOH", "spin_in_ωB97M-V": "singlet", "in_PBE0-D3(BJ)": {"bond_lengths_Å": {"C–O": [1.2, 1.28], "C–C": [1.2, 1.42, 1.55], "O–H": [0.96], "C–F": [1.32, 1.34]}, "dipole_moment_D": 4.83, "highest_filled_level_eV": -8.46, "orbital_gap_eV": 6.3, "zero_point_energy_kJ_per_mol": 127.2, "entropy_at_298_K_J_per_mol_K": 383, "atoms_Å": "O 0.000 0.000 0.000; C -0.869 -0.124 0.821; C -1.124 -1.295 1.589; C -1.346 -2.281 2.243; O -1.635 -3.300 2.969; H -1.040 -4.038 2.789; C -1.834 1.052 1.122; F -1.752 1.400 2.410; F -3.096 0.690 0.874; F -1.545 2.107 0.382"}}, {"species": "H", "spin_in_ωB97M-V": "doublet"}, {"species": "CF3C(O)CCO", "spin_in_ωB97M-V": "doublet", "in_PBE0-D3(BJ)": {"bond_lengths_Å": {"C–O": [1.16, 1.21], "C–C": [1.27, 1.41, 1.55], "C–F": [1.32, 1.33, 1.34]}, "atoms_Å": "O 0.000 0.000 0.000; C -0.778 -0.341 -0.793; C -1.653 -0.665 -1.662; C -2.465 -1.330 -2.603; O -2.078 -1.695 -3.685; C -3.941 -1.528 -2.181; F -4.073 -1.424 -0.855; F -4.701 -0.594 -2.749; F -4.376 -2.718 -2.559"}}, {"species": "CF3", "spin_in_ωB97M-V": "doublet", "in_PBE0-D3(BJ)": {"bond_lengths_Å": {"C–F": [1.31]}, "atoms_Å": "F 0.000 0.000 0.000; C -1.073 -0.667 -0.357; F -0.762 -1.827 -0.888; F -1.831 0.041 -1.162"}}, {"species": "OHCCCO", "spin_in_ωB97M-V": "doublet", "in_PBE0-D3(BJ)": {"bond_lengths_Å": {"C–O": [1.16, 1.31], "C–C": [1.28, 1.29], "O–H": [0.96]}, "atoms_Å": "O 0.000 0.000 0.000; C -0.915 -0.715 -0.057; C -1.985 -1.425 -0.043; C -2.696 -2.450 -0.383; O -3.915 -2.810 -0.084; H -4.126 -3.642 -0.518"}}], "relaxed_again_in_plane_waves": {"method": "From the same search, relaxed in rev-vdW-DF2 with the spin held, and with vibrations by finite differences. Its entropy is harmonic, at 1 bar, with softer modes raised to 50 cm⁻¹.", "species": [{"species": "CF3C(O)CCOH", "in_rev-vdW-DF2": {"spin": "singlet", "entropy_at_298_K_J_per_mol_K": 395, "wavenumbers_cm⁻¹_(imaginary_as_negative)": "19 66 106 235 241 292 320 378 399 444 494 519 612 718 720 932 1073 1136 1190 1218 1352 1691 2284 3592"}}]}, "run_times": ["search over shapes, conformers and spins, with the learned potential OrbMol-v2, 4 runs (4 to 10 atoms): 18 to 44 s each on 4 vCPUs (AMD EPYC).", "rev-vdW-DF2 relaxations and vibrations in plane waves, in the DFT code (10 atoms): 755 s on 8 vCPUs (AMD EPYC).", "single points in four functionals in plane waves, in the DFT code, 6 runs (1 to 10 atoms): 40 to 269 s each on 8 vCPUs (AMD EPYC, Intel Xeon).", "PBE0-D3(BJ) relaxations and vibrations, in the DFT code, 5 runs (1 to 10 atoms): 3 to 247 s each on 4 vCPUs (AMD EPYC).", "single points in four functionals, with PBE0's charges and bond orders, in the DFT code, 5 runs (1 to 10 atoms): 4 to 96 s each on 4 vCPUs (AMD EPYC).", "survey of the ways to fall apart, with the learned potential OrbMol-v2 (10 atoms): 23 s on 4 vCPUs (AMD EPYC).", "CCSD(T) in a triple-zeta basis, and MP2 in a quadruple-zeta one, in the DFT code, 2 runs (9 to 10 atoms): 57 to 721 s each on 16 vCPUs (AMD EPYC).", "CCSD(T) in a triple-zeta basis, and MP2 in a quadruple-zeta one, in the DFT code, 2 runs (1 to 4 atoms): 2 to 22 s each on 4 vCPUs (AMD EPYC).", "CCSD(T) in a triple-zeta basis, and MP2 in a quadruple-zeta one, in the DFT code (6 atoms): 47 s on 8 vCPUs (AMD EPYC)."]}